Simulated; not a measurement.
{"formula": "C7H10NO6P", "space_group": "P-1", "property": "electric field gradients and quadrupole couplings", "method": {"name": "r²SCAN+rVV10", "program": "dft", "known_error": "In our tests on 74 crystals, 83 quadrupole couplings of various elements lay typically 10% from the measured ones, and within 25% four times in five, though small ones can be far off."}, "notes": ["The gradients are for atoms at rest. Vzz is the tensor's principal value of largest size. A coupling is the size of eQVzz/h, for the isotope's tabulated quadrupole moment Q (Stone, IAEA, INDC(NDS)-0833, 2021). A site's number counts its element's sites in the structure's order.", "Our tests had no ²H, and no ¹⁴N in a molecule. Where water or a CH₃, NH₃ or NH₄ group turns, a measured coupling is an average, and can be far smaller.", "The remaining notes are on the crystal's structure and ground state.", "In a crystal of molecules, the gap in r²SCAN+rVV10 was typically 35 to 45% narrower than by G₀W₀ in our tests."], "caution": "Some of these results are doubtful; see the notes after them.", "values": {"sites": {"C1": {"Vzz_1e21_V_per_m2": 3.23, "asymmetry": 0.03}, "C2": {"Vzz_1e21_V_per_m2": 1.71, "asymmetry": 0.74}, "C3": {"Vzz_1e21_V_per_m2": -3.05, "asymmetry": 0.24}, "C4": {"Vzz_1e21_V_per_m2": 3.51, "asymmetry": 0.21}, "C5": {"Vzz_1e21_V_per_m2": 3.55, "asymmetry": 0.09}, "C6": {"Vzz_1e21_V_per_m2": 3.47, "asymmetry": 0.85}, "C7": {"Vzz_1e21_V_per_m2": 2.58, "asymmetry": 0.26}, "H1": {"Vzz_1e21_V_per_m2": 2.89, "asymmetry": 0.05, "isotope": "2H", "quadrupole_coupling_size_MHz": 0.2, "highest_NQR_line_MHz": 0.152}, "H2": {"Vzz_1e21_V_per_m2": 2.34, "asymmetry": 0.04, "isotope": "2H", "quadrupole_coupling_size_MHz": 0.161, "highest_NQR_line_MHz": 0.123}, "H3": {"Vzz_1e21_V_per_m2": 2.27, "asymmetry": 0.17, "isotope": "2H", "quadrupole_coupling_size_MHz": 0.157, "highest_NQR_line_MHz": 0.124}, "H4": {"Vzz_1e21_V_per_m2": 2.36, "asymmetry": 0.06, "isotope": "2H", "quadrupole_coupling_size_MHz": 0.163, "highest_NQR_line_MHz": 0.125}, "H5": {"Vzz_1e21_V_per_m2": 2.88, "asymmetry": 0.05, "isotope": "2H", "quadrupole_coupling_size_MHz": 0.199, "highest_NQR_line_MHz": 0.152}, "H6": {"Vzz_1e21_V_per_m2": 2.84, "asymmetry": 0.04, "isotope": "2H", "quadrupole_coupling_size_MHz": 0.197, "highest_NQR_line_MHz": 0.15}, "H7": {"Vzz_1e21_V_per_m2": 2.49, "asymmetry": 0.05, "isotope": "2H", "quadrupole_coupling_size_MHz": 0.172, "highest_NQR_line_MHz": 0.131}, "H8": {"Vzz_1e21_V_per_m2": 2.65, "asymmetry": 0.09, "isotope": "2H", "quadrupole_coupling_size_MHz": 0.183, "highest_NQR_line_MHz": 0.142}, "H9": {"Vzz_1e21_V_per_m2": 2.84, "asymmetry": 0.08, "isotope": "2H", "quadrupole_coupling_size_MHz": 0.196, "highest_NQR_line_MHz": 0.151}, "H10": {"Vzz_1e21_V_per_m2": 3.1, "asymmetry": 0.13, "isotope": "2H", "quadrupole_coupling_size_MHz": 0.214, "highest_NQR_line_MHz": 0.168}, "P": {"Vzz_1e21_V_per_m2": -3.76, "asymmetry": 0.94}, "O1": {"Vzz_1e21_V_per_m2": 8.93, "asymmetry": 0.39, "isotope": "17O", "quadrupole_coupling_size_MHz": 5.53, "highest_NQR_line_MHz": 1.61}, "O2": {"Vzz_1e21_V_per_m2": 10.8, "asymmetry": 0.98, "isotope": "17O", "quadrupole_coupling_size_MHz": 6.66, "highest_NQR_line_MHz": 1.77}, "O3": {"Vzz_1e21_V_per_m2": 7.9, "asymmetry": 0.21, "isotope": "17O", "quadrupole_coupling_size_MHz": 4.89, "highest_NQR_line_MHz": 1.45}, "O4": {"Vzz_1e21_V_per_m2": -14.8, "asymmetry": 0.12, "isotope": "17O", "quadrupole_coupling_size_MHz": 9.18, "highest_NQR_line_MHz": 2.75}, "O5": {"Vzz_1e21_V_per_m2": 13.0, "asymmetry": 0.35, "isotope": "17O", "quadrupole_coupling_size_MHz": 8.04, "highest_NQR_line_MHz": 2.36}, "O6": {"Vzz_1e21_V_per_m2": 11.3, "asymmetry": 0.8, "isotope": "17O", "quadrupole_coupling_size_MHz": 7.02, "highest_NQR_line_MHz": 1.92}, "N": {"Vzz_1e21_V_per_m2": 3.13, "asymmetry": 0.11, "Vzz_axis": "towards a neighbouring C", "isotope": "14N", "quadrupole_coupling_size_MHz": 1.55, "highest_NQR_line_MHz": 1.2}}}, "structure": {"cell": {"a": 4.806, "b": 9.8, "c": 10.181, "alpha": 106.78, "beta": 100.27, "gamma": 94.4}, "sites": [["C", "2i", 0.0339, 0.1833, 0.4488], ["C", "2i", 0.0908, 0.7426, 0.3232], ["C", "2i", 0.1206, 0.3769, 0.7168], ["C", "2i", 0.1308, 0.8387, 0.4586], ["C", "2i", 0.2399, 0.3033, 0.4896], ["C", "2i", 0.274, 0.7645, 0.2265], ["C", "2i", 0.2831, 0.4003, 0.6239], ["H", "2i", -0.0042, 0.8928, 0.6552], ["H", "2i", 0.0219, 0.5404, 0.8777], ["H", "2i", 0.1544, 0.0056, 0.91], ["H", "2i", 0.2061, 0.4239, 0.9339], ["H", "2i", 0.2936, 0.9312, 0.491], ["H", "2i", 0.3716, 0.3185, 0.4176], ["H", "2i", 0.3763, 0.543, 0.8763], ["H", "2i", 0.3315, 0.8135, 0.839], ["H", "2i", 0.4486, 0.4923, 0.6594], ["H", "2i", 0.4609, 0.1045, 0.8044], ["P", "2i", 0.2257, 0.2072, 0.0795], ["O", "2i", 0.0465, 0.8451, 0.8852], ["O", "2i", 0.2405, 0.1087, 0.9268], ["O", "2i", 0.262, 0.3623, 0.0818], ["O", "2i", 0.2871, 0.6719, 0.1188], ["O", "2i", 0.4278, 0.8936, 0.2681], ["O", "2i", 0.4776, 0.1813, 0.1873], ["N", "2i", 0.1845, 0.4771, 0.8581]], "relaxed_in": "r²SCAN+rVV10", "starting_structure": "a measured one from the Crystallography Open Database"}, "ground_state": {"method": "r²SCAN+rVV10", "program": "dft", "energy_above_hull_meV_per_atom": 128, "magnetic_order": "none"}, "notes_on_the_results": {"notes": ["By Löwdin's projections, N's p orbital along the axis of Vzz holds 1.25 electrons, and the two across it 1.42 each on average. These counts move charge from anions to cations, so they compare only between sites with like neighbours, and to about 0.03 electron. In our tests an imbalance of under 0.2 electron followed the gradient poorly.", "Where the asymmetry is near 1, Vzz's sign and axis say little.", "The remaining notes are on the crystal's structure and ground state.", "Its volume ends 5% smaller than in the measured structure from which it began. The calculation leaves out thermal and zero-point expansion."]}, "run_times": {"this_property": ["r²SCAN+rVV10 single point with electric field gradients (50 atoms, 96 k-points): 23 s on 16 vCPUs (AMD EPYC).", "r²SCAN+rVV10 single point (50 atoms, 96 k-points): 19 s on 16 vCPUs (AMD EPYC).", "Together these used 11 vCPU-minutes."]}}